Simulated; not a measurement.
{"formula": "Cs2CoBr4", "space_group": "P2_1/m", "property": "relaxed structure and formation energy", "method": {"name": "r²SCAN+U+rVV10 (U = 2.3 eV on Co)", "program": "dft", "known_error": "On oxides and halides with a U in our tests, it missed measured formation enthalpies by 0.03 eV per atom and volumes by 2% on average. Its competing phases and elements may have used any of our builds. Put on one zero, their energies agreed within 0.13 meV per atom in nine of ten, but about one magnetic run in fifty ended in another state."}, "notes": ["A learned potential took the relaxation's first steps, and DFT finished it. No distortion of lower symmetry was looked for, except any that an order of spins or orbitals brings, so the crystal may be unstable against one.", "The hull is built from a list of measured and predicted phases of these elements, in the same method. Most of those were relaxed by a learned potential and then loosely by DFT, which in a few left the potential's cell as it was.", "The energies of the metals with a U, and of O₂, F₂ and Cl₂, each have a shift that is fitted to measured formation enthalpies.", "A label such as Cs1 counts that element's sites, in the structure's order.", "The formation energy is relative to bcc Cs, Co's fitted energy and solid Br₂.", "Its gap is called direct or indirect in the zone of the magnetic cell, which is twice as large as the crystal's primitive cell and folds its bands.", "In our tests on five chlorides and bromides, the gap in r²SCAN with a U was up to 1.5 eV too narrow.", "r²SCAN+U+rVV10 can choose the wrong magnetic order, or give one to a crystal that really has none."], "caution": "Some of these results are doubtful; see the notes after them.", "values": {"formation_energy_eV_per_atom": -1.51, "energy_above_hull_meV_per_atom": 6, "band_gap_eV": 3.28, "gap_is_direct": false, "least_direct_gap_eV": 3.3, "density_g_per_cm3": 4.13, "volume_Å3_per_atom": 36.99, "magnetic_order": "antiferromagnetic", "kind_of_order_is_decided_in_this_method": true, "net_moment_μB_per_formula_unit": 0.0, "dimensions_of_bonding": 3, "is_polar": false, "nearest_neighbours_Å": {"Co–Br": 2.4, "Cs–Br": 3.52}, "neighbours": {"Cs1": "8 Br at 3.65 to 3.80 Å [2 more Br at 4.56 Å]", "Cs2": "9 Br at 3.52 to 3.90 Å and 1 Co at 3.87 Å", "Co": "4 Br (2 at 2.40, 1 at 2.41 and 1 at 2.45 Å) [CoBr₄ tetrahedron, angles 106 to 113°]", "Br1": "1 Co at 2.45 Å and 5 Cs at 3.58 to 3.90 Å", "Br2": "1 Co at 2.41 Å and 4 Cs (1 at 3.52, 1 at 3.65 and 2 at 3.80 Å)", "Br3": "1 Co at 2.40 Å and 4 Cs at 3.63 to 3.78 Å"}, "lowest_mixture_of_other_formulas": [{"formula": "Cs3CoBr5", "space_group": "I4/mcm", "share_of_atoms": 0.643, "formation_energy_eV_per_atom": -1.639, "structure_is_from": "the Materials Project"}, {"formula": "CsCoBr3", "space_group": "P6_3/mmc", "share_of_atoms": 0.357, "formation_energy_eV_per_atom": -1.277, "structure_is_by_analogy": true}], "energy_above_that_mixture_meV_per_atom": -1}, "structure": {"cell": {"a": 7.17, "b": 7.525, "c": 10.252, "beta": 110.59}, "sites": [["Cs", "2e", 0.159, 0.25, 0.3979], ["Cs", "2e", 0.3026, 0.25, 0.9706], ["Co", "2e", 0.6721, 0.25, 0.7712], ["Br", "2e", 0.8363, 0.25, 0.0252], ["Br", "2e", 0.9041, 0.25, 0.6493], ["Br", "4f", 0.4582, -0.0057, 0.7086]], "relaxed_in": "r²SCAN+U+rVV10 (U = 2.3 eV on Co)", "before_relaxation": {"source": "a calculated one from the Alexandria database", "space_group": "P2_1/m", "cell": {"a": 7.629, "b": 7.775, "c": 10.439, "beta": 108.77}, "sites": [["Cs", "2e", 0.1978, 0.25, 0.4188], ["Cs", "2e", 0.2921, 0.25, 0.9633], ["Co", "2e", 0.6919, 0.25, 0.7816], ["Br", "2e", 0.8378, 0.25, 0.0244], ["Br", "2e", 0.9034, 0.25, 0.6528], ["Br", "4f", 0.4921, 0.0035, 0.7232]]}}, "notes_on_the_results": {"notes": ["The crystal lies 6 meV per atom above another structure of this formula, one from the Materials Project in space group Pnma. That structure has a formation energy of −1.516 eV per atom and 36.8 Å³ per atom, and is listed with 28 atoms in its primitive cell. On its own mesh of k-points, that structure's gap is 3.3 eV in r²SCAN+U+rVV10 (a full calculation may find another magnetic order, and a gap that differs by about 1 eV).", "Occupations of the d shells' natural orbitals, out of 1 for each spin, with U = 2.3 eV on Co: Co, majority 1.00 × 5 and minority 0.99 × 2, 0.13, 0.12, 0.11.", "The electrons with a U may settle in several states, and this is the lowest that a search found in this cell."]}, "run_times": {"relaxation_and_ground_state": ["The learned potential PET-OMat, first guess at the structure, which DFT may not use (14 atoms): 7 s on 4 vCPUs (Intel Xeon).", "r²SCAN+U+rVV10 single point, 25 runs (spin-polarised): from 9 s (14 atoms, 24 k-points, light settings) to 43 s (28 atoms, 36 k-points, light settings) on 16 vCPUs (Intel Xeon), summing to 7.6 min.", "r²SCAN+U+rVV10 single point (14 atoms, 24 k-points, light settings): 14 s on 4 vCPUs (Intel Xeon).", "r²SCAN+U+rVV10 search for the lowest filling of the orbitals (14 atoms, 6 k-points, spin-polarised, light settings): 3.4 min on 4 vCPUs (Intel Xeon).", "r²SCAN+U+rVV10 search for the lowest filling of the orbitals (28 atoms, 3 k-points, spin-polarised, light settings): 29 s on 16 vCPUs (Intel Xeon).", "r²SCAN+U+rVV10 relaxation, 5 runs (spin-polarised): from 16 s (14 atoms, 24 k-points, 2 steps) to 77 s (28 atoms, 40 k-points, 2 steps) on 16 vCPUs (Intel Xeon), summing to 2.9 min.", "r²SCAN+U+rVV10 single point with band energies, 3 runs (28 atoms, 40 k-points, spin-polarised): from 36 s (bands at 15 k-points) to 61 s (bands at 53 k-points) on 16 vCPUs (AMD EPYC), summing to 2.5 min.", "Together these used 3.8 vCPU-hours."]}}